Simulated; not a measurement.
{"formula": "SrCa2Pt2", "space_group": "Cmc2_1", "property": "optical response and colour of a metal", "method": {"name": "r²SCAN", "program": "dft", "known_error": "In our tests on 21 metals, its reflectance near 633 nm missed the measured one by 4 percentage points in the median, but by 19 to 28 in copper, TiN and AuAl₂, and in an earlier test by 38 in VN."}, "notes": ["The spectrum is that of independent particles, without local fields or spin–orbit coupling. The free electrons' damping isn't calculated, but taken as 0.1 eV. The transitions between bands are smeared by 0.1 eV, and their lifetimes, which would smooth peaks and dips, are left out.", "A reflectance is a flat surface's at normal incidence, and the colour is that of its mirror reflection in daylight. They and ε are means over polarisations. The film is free-standing and has that mean ε, and the sunlight is AM1.5G. The sphere is far smaller than the wavelength, and a value for a range is a mean over photon energy. The dip is the lowest clear local minimum from 390 to 750 nm, and its place is only rough.", "The lowest plasmon is taken as the first energy at which ε₁ rises through zero with an ε₂ under 2, or under 5 if that zero is sharp. The strongest peak of energy loss can lie far higher. Over 8 eV ε₁ often grazes zero, so the plasmon can be many eV wide, and another zero could have counted. Its energy hasn't been tested against measurement."], "values": {"unscreened_plasma_energy_of_free_electrons_eV": 1.55, "least_unscreened_plasma_energy_over_polarisations_eV": 1.45, "polarisation_of_plasmon_and_onset": "along b", "lowest_plasmon_eV": 10.07, "interband_onset_eV": null, "reflectance_percent": {"450 nm": 34, "550 nm": 41, "633 nm": 48, "650 nm": 48}, "permittivity_at_633_nm": {"ε1": -1.8, "ε2": 12}, "dip_in_reflectance": {"wavelength_nm": 440, "reflectance_percent": 33}, "interband_ε2": {"0.5 eV": 63, "0.75 eV": 43, "1 eV": 27, "1.25 eV": 24, "1.5 eV": 13, "2 eV": 12, "3 eV": 7.0, "5 eV": 4.5}, "plasmonic_quality_−ε1/ε2_at_633_nm": 0.15, "colour_CIELAB": {"L*": 71, "a*": 3, "b*": 9, "C*": 10}, "sunlight_absorbed_by_an_opaque_piece_percent": 50, "daylight_through_a_10_nm_film_percent": 44, "width_of_hyperbolic_range_eV": 0.0, "absorption_of_a_small_sphere_in_water_um2_per_um3": {"400 to 700 nm": 24, "700 to 1350 nm": 8.7}, "mean_interband_ε2_from_800_to_2500_nm": 32}, "structure": {"cell": {"a": 4.362, "b": 13.594, "c": 9.079}, "sites": [["Sr", "4a", 0, 0.0937, 0], ["Ca", "4a", 0, 0.1852, 0.3815], ["Ca", "4a", 0, 0.3854, 0.1502], ["Pt", "4a", 0, 0.2643, 0.6823], ["Pt", "4a", 0, 0.4445, 0.8329]], "relaxed_in": "r²SCAN", "starting_structure": "a calculated one from the Alexandria database"}, "ground_state": {"method": "r²SCAN", "program": "dft", "energy_above_hull_meV_per_atom": 60, "magnetic_order": "none"}, "notes_on_the_results": {"notes": ["The free electrons' plasma energy is 1.55 eV (1.5 along a, 1.7 along b and 1.5 along c). The plasmon is given for light polarised along b, where the crystal conducts best. That polarisation's ε₁ first rises through zero at 0.13 eV, but with an ε₂ of 130 that is too damped to count as a plasmon. The lowest zero that is sharp, or has little loss, is the plasmon at 10.07 eV.", "Up to 8 eV, the mean ε₂ of the transitions between bands has a local peak of 8.3 at 3.5 eV. For light polarised along b, the ε₂ of the transitions between bands is already over 1 at 0.3 eV, the lowest energy that is looked at, so no onset is given. A clear window, in which it stays under 1 just above the plasmon, is looked for only where the plasmon lies under 5 eV.", "At 633 nm, by axis, ε is −1.0 + 8.0i along a, −2.8 + 16i along b and −1.6 + 12i along c. Depending on the polarisation, it reflects 41% along a, 54% along b and 49% along c, a contrast of 12 points by the unrounded values.", "The absorption of a small sphere of it in water has no strong, clear peak between 0.5 and 5 eV, but rises to 87 μm² per μm³ by 5 eV. The sphere's plasmon needs ε₁ near −3.5 and a small ε₂.", "From 2.14 eV to 4.10 eV, ε₁ is negative for one polarisation and positive for another, and that is the widest of several such stretches. But to count as hyperbolic it has to be larger in size than ε₂ in both, and no such range is 0.05 eV wide. Within that stretch it comes nearest at 2.64 eV, where ε is 3.7 + 7.7i along a, −3.5 + 9.0i along b and 0.52 + 5.4i along c."]}, "run_times": {"this_property": ["r²SCAN single point with independent-particle optics (10 atoms, 240 k-points, 120-point k-mesh for the optics, 191 bands, k·p interpolation between the k-points): 3.0 min on 4 vCPUs (AMD EPYC)."]}}